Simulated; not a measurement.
{"material": "amorphous SiO₂/largely crystalline HfO₂ with an oxide layer of 75% Nb and 25% Mg", "family": "dipole layers between amorphous silica and largely crystalline hafnia", "design": {"dopant": "Mg", "codopant": "Nb", "share": 75}, "added_cations_1e14_per_cm2": {"Mg": 1.81, "Nb": 5.44}, "method": "Learned potentials made this structure. NEP89 quenched the two films, and PET-MAD relaxed them, and then, with every mass set to 25 u, melted the middle of the stack at 5000 K, held it at 3200 K for 4.5 ps, cooled it to 1400 K in 9 ps and then to 100 K, and relaxed it. r²SCAN at 500 eV (PAW, Γ point, dipole correction) then relaxed it for up to 12 steps, towards 0.12 eV/Å. Atoms tagged 0 stayed where the potentials put them, and those tagged 2 moved as one body. The undoped stacks' and crystalline oxides' values were calculated beforehand in the DFT code, with the same PAW files. A threshold shift is the vacuum step of a blank, which is the same stack with a layer of HfO₂, less this stack's.", "check_against_measurements": "This method missed its check: for six elements, differences between mean shifts were 0.32 V off, where 0.25 was allowed and predicting no change gives 0.44. That supports a large change's direction, and not its size. The other quantities are unchecked. No measured shift was compared for Nb.", "limits": "There is no silicon channel, gate metal or fixed charge, and the layer was put at the interface by hand. The potentials have no explicit long-range electrostatics. PET-MAD's energies favour large dipoles more than r²SCAN's do, so it probably exaggerates differences between layers. The slab's free faces can set its gap. The melt's height is fixed by an assumed volume for each oxide, which the added thickness mostly repeats.", "note": "This is one small glass. Its step scatters from glass to glass by 0.6 to 1.2 V, depending on the layer, so only the mean of many is a prediction. A state's shares are as the DFT code divides it among the atoms, and another division would give other shares.", "zero_of_the_shifts": "The blank only adds HfO₂ to HfO₂, which should shift nothing, yet its vacuum step lies 0.26 ± 0.05 V from that of the stack with no layer, for an unknown cause. So the zero of these shifts is unsure by about that much, and those from the blank were mostly more negative than the measured ones. This layer's mean shift is negative from the blank and positive from the stack with no layer, so the calculation doesn't show which way it moves a threshold.", "threshold_shift_of_all_cells_V": {"mean": -0.23, "standard_error": 0.07, "cells": 128, "mean_from_the_stack_with_no_layer": 0.035}, "r2SCAN": {"vacuum_step_hafnia_less_silica_eV": -2.17, "slab_gap_eV": 2.922, "highest_filled_state_shares": {"Si": 0.07, "O": 0.93, "Hf": 0.0, "Nb": 0.0, "Mg": 0.0}, "lowest_empty_state_shares": {"Si": 0.0, "O": 0.31, "Hf": 0.06, "Nb": 0.62, "Mg": 0.01}, "threshold_shift_V": 0.386, "largest_force_left_eV_per_angstrom": 0.375, "dopants": {"Mg": {"effective_coordination_number": 4.29, "oxygen_bond_angstrom": 2.085, "share_of_its_oxygens_on_Si": 0.33, "share_of_its_oxygens_on_Hf": 0.44}, "Nb": {"effective_coordination_number": 4.61, "oxygen_bond_angstrom": 1.935, "share_of_its_oxygens_on_Si": 0.23, "share_of_its_oxygens_on_Hf": 0.58}}, "Si_O_Si_bridges": 44, "oxygens_on_one_Si": 8, "O_O_bonds": 0}, "structure_from_the_learned_potentials": {"cell_angstrom": [10.5, 10.5, 30.0], "elements": "Si Si Si O O Si O Si O O O O O Si O Si O Si O O O Si O O Si O O O O O Si Si Si O Si Si O Si O O O O Si O Si O O O O O Si Si O O O Si Si O O O Si O O Si O O O O O O O O O O Hf O Hf Hf Hf O O Hf O O O O O O Hf Hf O Hf Hf O O Hf Hf O O Hf Hf Hf O O O Hf O Hf O Hf Hf O O O O O Hf O O Hf O O O O O O O O O O Hf O O O O O Hf O O Hf O O O Hf O Nb O O O O O Mg O O O O Nb Nb O Mg Nb Nb O O O O Nb O O", "tags": "0111111110000101010111011111001000110011111001111100000000010000100101112111222211211221122121221212212121112212111211221111212112112221212222211111111111111111111111111", "positions_angstrom": [[6.223, 4.49, 6.858], [6.168, 4.29, 9.95], [8.494, 2.632, 10.804], [3.557, 2.363, 12.54], [7.414, 9.292, 13.276], [1.452, 5.566, 11.016], [0.816, 5.148, 9.592], [0.751, 5.247, 13.915], [0.505, 5.504, 12.321], [4.187, 0.811, 6.208], [7.568, 8.087, 6.309], [6.368, 3.982, 8.386], [7.666, 4.291, 6.11], [3.828, 5.881, 13.907], [9.73, 7.758, 7.79], [4.326, 0.937, 12.324], [4.166, 2.169, 8.402], [7.313, 0.518, 12.736], [9.373, 4.705, 8.045], [0.084, 3.804, 14.334], [1.046, 1.646, 17.552], [3.348, 8.876, 13.976], [4.89, 8.663, 6.663], [9.477, 9.018, 15.598], [7.103, 7.869, 12.475], [5.863, 5.838, 10.156], [7.917, 7.397, 11.096], [7.192, 10.443, 11.164], [3.679, 10.112, 8.501], [10.27, 10.38, 7.518], [7.499, 0.184, 9.602], [9.988, 9.17, 8.532], [6.169, 7.696, 7.118], [6.127, 0.39, 8.683], [6.47, 7.312, 10.254], [3.941, 3.797, 11.867], [9.416, 6.224, 5.761], [9.2, 7.764, 6.256], [9.94, 3.249, 10.46], [2.667, 4.548, 11.253], [3.622, 7.39, 13.334], [1.846, 7.142, 10.773], [2.017, 7.843, 9.33], [8.571, 9.499, 9.209], [10.389, 3.931, 9.057], [5.714, 8.022, 11.557], [8.237, 1.625, 9.564], [7.491, 3.886, 10.776], [2.999, 7.355, 8.286], [4.217, 8.869, 15.372], [9.216, 4.729, 6.414], [3.746, 9.859, 6.881], [6.428, 7.874, 8.742], [5.076, 3.48, 6.253], [2.205, 9.547, 6.34], [0.645, 10.102, 6.185], [0.906, 2.618, 6.515], [0.977, 9.071, 9.152], [0.717, 1.18, 5.713], [4.972, 3.475, 10.666], [3.995, 2.358, 6.782], [5.842, 6.102, 6.82], [2.51, 2.918, 6.39], [4.596, 0.791, 9.164], [4.352, 0.7, 10.729], [0.59, 2.769, 8.135], [10.373, 3.712, 5.839], [3.657, 10.142, 13.024], [10.183, 8.895, 5.49], [7.831, 0.81, 14.336], [5.801, 1.112, 12.939], [4.601, 4.853, 12.92], [9.728, 4.769, 22.688], [4.612, 3.151, 17.21], [0.767, 8.084, 15.695], [9.604, 9.057, 18.777], [0.979, 0.634, 22.981], [6.228, 8.543, 24.078], [2.724, 3.296, 24.08], [6.228, 10.016, 22.689], [4.421, 0.55, 17.139], [9.713, 2.333, 20.408], [6.227, 2.044, 22.495], [9.205, 2.51, 16.134], [7.747, 6.178, 20.537], [4.476, 1.999, 24.453], [0.978, 2.004, 24.453], [4.446, 0.922, 20.876], [6.272, 2.521, 20.478], [9.728, 3.298, 24.081], [2.729, 10.019, 22.695], [9.855, 7.683, 20.314], [6.225, 3.295, 24.08], [0.805, 4.587, 17.051], [0.978, 7.252, 24.454], [9.731, 8.547, 24.082], [4.587, 10.191, 19.219], [2.728, 2.047, 22.495], [7.464, 0.145, 16.996], [4.477, 0.632, 22.98], [4.475, 5.881, 22.974], [7.915, 10.184, 19.204], [6.231, 7.293, 22.491], [4.398, 3.422, 20.49], [7.974, 2.0, 24.452], [8.144, 4.935, 18.941], [9.575, 0.956, 18.896], [2.652, 2.19, 20.44], [7.979, 7.25, 24.447], [0.977, 5.886, 22.978], [6.2, 7.611, 20.441], [0.974, 4.446, 24.507], [9.692, 3.675, 18.827], [9.855, 6.252, 18.924], [5.111, 6.312, 17.817], [4.476, 4.441, 24.501], [0.934, 4.883, 19.126], [1.01, 6.276, 20.852], [9.734, 2.049, 22.497], [2.728, 8.545, 24.08], [0.91, 0.918, 20.778], [8.039, 3.494, 20.679], [0.11, 6.459, 14.764], [1.18, 9.46, 17.241], [7.976, 4.442, 24.503], [8.015, 8.7, 20.675], [9.73, 10.019, 22.694], [7.965, 0.929, 20.866], [7.241, 6.751, 13.632], [6.227, 4.766, 22.688], [2.839, 7.442, 20.316], [2.699, 5.924, 18.957], [4.479, 7.248, 24.447], [2.726, 7.296, 22.493], [9.738, 7.298, 22.494], [3.546, 8.525, 18.387], [7.976, 5.881, 22.976], [1.206, 8.759, 20.048], [2.724, 4.769, 22.692], [7.977, 0.631, 22.98], [4.48, 9.689, 24.505], [7.976, 9.691, 24.506], [0.98, 9.695, 24.51], [4.379, 4.62, 18.79], [6.344, 3.987, 18.921], [4.086, 7.591, 16.84], [2.374, 5.22, 14.189], [2.311, 2.361, 15.591], [1.769, 8.968, 14.324], [6.224, 1.126, 19.013], [6.801, 8.069, 15.867], [6.094, 1.674, 17.124], [4.43, 8.746, 20.718], [0.998, 3.481, 20.629], [2.72, 0.669, 18.988], [2.639, 3.353, 18.664], [0.427, 3.012, 16.219], [7.766, 9.592, 15.478], [7.71, 5.629, 17.008], [8.549, 2.767, 14.274], [0.703, 10.337, 18.753], [3.096, 1.913, 17.195], [6.24, 8.968, 18.882], [4.627, 6.176, 20.688], [2.438, 7.022, 16.394], [8.361, 1.91, 12.279], [6.852, 5.872, 15.356], [4.834, 6.027, 15.225], [7.268, 4.253, 14.705]]}, "structure_after_r2SCAN": {"cell_angstrom": [10.5, 10.5, 30.0], "elements": "Si Si Si O O Si O Si O O O O O Si O Si O Si O O O Si O O Si O O O O O Si Si Si O Si Si O Si O O O O Si O Si O O O O O Si Si O O O Si Si O O O Si O O Si O O O O O O O O O O Hf O Hf Hf Hf O O Hf O O O O O O Hf Hf O Hf Hf O O Hf Hf O O Hf Hf Hf O O O Hf O Hf O Hf Hf O O O O O Hf O O Hf O O O O O O O O O O Hf O O O O O Hf O O Hf O O O Hf O Nb O O O O O Mg O O O O Nb Nb O Mg Nb Nb O O O O Nb O O", "tags": "0111111110000101010111011111001000110011111001111100000000010000100101112111222211211221122121221212212121112212111211221111212112112221212222211111111111111111111111111", "positions_angstrom": [[6.223, 4.49, 6.858], [6.172, 4.318, 9.936], [8.486, 2.658, 10.778], [3.562, 2.456, 12.53], [7.405, 9.352, 13.254], [1.438, 5.582, 10.933], [0.81, 5.169, 9.52], [0.736, 5.3, 13.793], [0.45, 5.519, 12.206], [4.187, 0.811, 6.208], [7.568, 8.087, 6.309], [6.368, 3.982, 8.386], [7.666, 4.291, 6.11], [3.75, 6.033, 13.681], [9.73, 7.758, 7.79], [4.254, 1.006, 12.287], [4.166, 2.169, 8.402], [7.257, 0.568, 12.714], [9.373, 4.705, 8.045], [0.073, 3.864, 14.247], [1.233, 1.848, 17.386], [3.108, 8.967, 13.712], [4.89, 8.663, 6.663], [9.314, 8.872, 15.565], [7.075, 7.901, 12.501], [5.851, 5.858, 10.161], [7.894, 7.402, 11.138], [7.175, 10.486, 11.149], [3.679, 10.112, 8.501], [10.27, 10.38, 7.518], [7.502, 0.199, 9.586], [9.988, 9.17, 8.532], [6.169, 7.696, 7.118], [6.127, 0.39, 8.683], [6.459, 7.33, 10.266], [3.93, 3.856, 11.792], [9.416, 6.224, 5.761], [9.2, 7.764, 6.256], [9.946, 3.257, 10.467], [2.629, 4.536, 11.158], [3.405, 7.498, 13.06], [1.855, 7.147, 10.716], [2.027, 7.85, 9.279], [8.571, 9.499, 9.209], [10.389, 3.931, 9.057], [5.694, 8.046, 11.573], [8.241, 1.642, 9.546], [7.505, 3.926, 10.749], [2.991, 7.352, 8.226], [4.059, 9.066, 15.037], [9.216, 4.729, 6.414], [3.746, 9.859, 6.881], [6.428, 7.874, 8.742], [5.076, 3.48, 6.253], [2.205, 9.547, 6.34], [0.645, 10.102, 6.185], [0.906, 2.618, 6.515], [0.977, 9.071, 9.152], [0.717, 1.18, 5.713], [4.983, 3.484, 10.632], [3.995, 2.358, 6.782], [5.842, 6.102, 6.82], [2.51, 2.918, 6.39], [4.596, 0.791, 9.164], [4.367, 0.766, 10.714], [0.59, 2.769, 8.135], [10.373, 3.712, 5.839], [3.382, 10.276, 12.825], [10.183, 8.895, 5.49], [7.76, 0.899, 14.328], [5.712, 1.051, 12.956], [4.576, 4.993, 12.757], [9.981, 5.12, 22.449], [4.82, 3.351, 16.938], [0.711, 8.12, 15.584], [9.8, 9.285, 18.569], [1.232, 0.985, 22.742], [6.481, 8.893, 23.839], [2.977, 3.647, 23.842], [6.481, 10.367, 22.45], [4.634, 0.768, 16.857], [9.977, 2.614, 20.165], [6.48, 2.395, 22.257], [9.217, 2.707, 16.097], [8.075, 6.524, 20.313], [4.729, 2.35, 24.214], [1.23, 2.355, 24.214], [4.698, 1.228, 20.616], [6.515, 2.814, 20.217], [9.98, 3.649, 23.842], [2.982, 10.37, 22.456], [10.066, 7.933, 20.074], [6.477, 3.645, 23.841], [1.015, 4.816, 16.8], [1.23, 7.603, 24.215], [9.984, 8.898, 23.843], [4.832, 10.457, 18.943], [2.981, 2.397, 22.256], [7.675, 0.302, 16.863], [4.73, 0.983, 22.741], [4.728, 6.232, 22.735], [8.151, 10.468, 19.008], [6.484, 7.643, 22.252], [4.628, 3.71, 20.205], [8.226, 2.35, 24.213], [8.416, 5.205, 18.746], [9.812, 1.19, 18.708], [2.901, 2.449, 20.189], [8.231, 7.6, 24.208], [1.23, 6.236, 22.739], [6.451, 7.941, 20.244], [1.226, 4.797, 24.268], [9.958, 3.906, 18.536], [10.129, 6.506, 18.66], [5.377, 6.333, 17.245], [4.729, 4.791, 24.263], [1.208, 5.16, 18.862], [1.273, 6.582, 20.592], [9.986, 2.399, 22.258], [2.981, 8.896, 23.841], [1.165, 1.23, 20.571], [8.307, 3.808, 20.422], [0.094, 6.506, 14.634], [1.264, 9.705, 16.944], [8.229, 4.793, 24.264], [8.259, 9.031, 20.506], [9.983, 10.37, 22.455], [8.18, 1.272, 20.633], [7.202, 6.857, 13.737], [6.48, 5.117, 22.449], [3.117, 7.721, 20.046], [3.006, 6.143, 18.708], [4.732, 7.598, 24.208], [2.979, 7.647, 22.255], [9.991, 7.649, 22.256], [3.876, 8.684, 18.131], [8.229, 6.232, 22.737], [1.463, 9.036, 19.771], [2.977, 5.119, 22.453], [8.23, 0.982, 22.742], [4.732, 10.04, 24.266], [8.229, 10.042, 24.267], [1.233, 10.045, 24.272], [4.612, 4.794, 18.452], [6.592, 4.279, 18.674], [4.242, 7.795, 16.469], [2.355, 5.286, 14.032], [2.388, 2.557, 15.397], [1.536, 9.01, 14.109], [6.445, 1.423, 18.748], [6.411, 8.361, 15.889], [6.348, 1.915, 16.816], [4.656, 9.068, 20.484], [1.253, 3.782, 20.368], [2.952, 0.89, 18.743], [2.858, 3.559, 18.384], [0.463, 3.198, 16.161], [7.686, 9.641, 15.412], [7.938, 5.973, 16.882], [8.507, 2.893, 14.256], [0.922, 10.548, 18.49], [3.276, 2.121, 16.924], [6.491, 9.247, 18.698], [4.901, 6.518, 20.453], [2.492, 7.291, 16.226], [8.295, 1.964, 12.264], [6.753, 5.979, 15.447], [4.73, 6.311, 14.947], [7.063, 4.289, 14.909]]}, "run_times": ["melt and quench of 2 cells with the learned potential PET-MAD, 64 runs (169 atoms): 3,470 to 7,090 s each on 4 vCPUs (AMD EPYC, Intel Xeon).", "r²SCAN relaxation, 128 runs (169 atoms): 114 to 1,054 s each on 16 vCPUs (AMD EPYC, Intel Xeon).", "HSE06 single point, 4 runs (169 atoms): 475 to 845 s each on 16 vCPUs (AMD EPYC, Intel Xeon)."]}